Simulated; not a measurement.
{"fragment": "SiH2I2", "formula": "SiH2I2", "covered_by": "CH2CHCH2*, 4 in the cell, or 3.4 a nm²", "face": "CoSi(100)", "about": "Part of a network of reactions for the thermal atomic layer deposition of CoSi on itself. The slab was cut from the crystal at rev-vdW-DF2's lattice (a = 4.419 Å), and is 7.5 Å thick, with its lowest 50% of atoms held and Co and Si outermost. In rev-vdW-DF2 it had the lowest surface energy, by only 1 to 3%, of 29 endings of 6 low-index faces that aren't polar, each in its smallest cell, at chemical potentials midway between those of the film's equilibria with its two neighbouring solids. In rev-vdW-DF2's tests of this slab with Cl, CO and an adatom, a finer k-mesh than the energies' moved an energy of adsorption by up to 0.008 eV (0.5%), a wider cell (where the site was the same) by 0.005 eV (0.3%), and more held layers by 0.01 eV (0.7%), where the percentages are of those energies' mean size. The clean slab has no moment in rev-vdW-DF2, but r²SCAN+rVV10 has a magnetic state that is 20 meV an atom lower, which isn't used.", "method": "Plane-wave PAW DFT in our DFT code. rev-vdW-DF2 made the structures and vibrations, from starts that learned potentials proposed, and r²SCAN+rVV10, optB88-vdW and RPBE are single points on those structures. optB88-vdW is close kin to rev-vdW-DF2, so their agreement shows little. RPBE has no dispersion, so it binds large fragments too weakly, to the slab and to each other. A star marks what is adsorbed. Energies are electronic, with no zero-point energy unless they say so. PET-MAD ran with D3 dispersion. The slab is Co48Si48, with its lowest 48 atoms held, in a cell of 1.17 nm² by 25 Å, with a dipole correction. Its k-mesh is 2×2 shifted for structures and 3×3 for energies, which are extrapolated from a Gaussian smearing of 0.2 eV. Each energy had a search for lower electronic states. rev-vdW-DF2's also tested for a magnet, and the other methods have spin only where it found one. In a bond or a structure the slab's atoms are marked (s) and the layer's (l), and z is from the slab's highest atom under the layer alone. Atoms count as bonded within 1.22 times the sum of their covalent radii plus 0.1 Å, and hollows of different stacking aren't told apart. Wavenumbers are with the slab held still, so by the reduced mass the stretch of a bond to one of its atoms is too low, by up to about half where that atom is much the lighter. The layer is held still too, so the stretch of a heavy atom's bond to one of its light atoms can be several times too low. The layer's copies are spectators, and whatever the equation names is added to them. Every structure has that same count, which stay whole on the slab but are arranged anew, and its energy is taken against the layer alone, as its own search arranged it, which needn't be the lowest way. What is added can squeeze the spectators into the rest of a small cell, which can cost more than on a wide face at this coverage. Only a metal atom that is added, bare or in a complex, may bond to spectators, and not if one of its ligands is their like. Any other bond to one counts as another species, and so as another step. Whether such a layer would form, or last at a process's temperature, isn't tested here.", "the_layer_alone_in_rev-vdW-DF2": {"copies_by_their_bonds": {"C to 1 Co (×2); C to 1 Si": 4}}, "known_errors": ["Against 9 binding energies of H, O and small molecules on Ru, Rh and Ir, derived from measurements, the mean absolute error was 0.33 eV (29% of the mean size) in rev-vdW-DF2, 0.49 (43%) in r²SCAN+rVV10, 0.33 (29%) in optB88-vdW and 0.29 (25%) in RPBE. In rev-vdW-DF2, all of them were too strong. RPBE's error is mostly that of NH₃ and two alkanes, which it binds too weakly or not at all. In rev-vdW-DF2, 7 differences between them of over 0.2 eV (0.61 on average) were 25% off, and 100% had the right sign. So rev-vdW-DF2 missed our pass mark (0.2 eV and 25%, with differences under 50% off and 85% right in sign). Trends between faces are barely tested. No measured case had a halogen, a precursor or a large ligand, or was on Mo or a compound.", "That check is of clean faces. Among spectators only two values were checked, water's binding among O on Ru and CO's barrier to burning among O on Rh (with 0.44 of a layer, against the measured 0.5), and the mean absolute error was 0.18 eV (20% of the mean size) in rev-vdW-DF2, 0.33 (37%) in r²SCAN+rVV10, 0.18 (21%) in optB88-vdW and 0.27 (30%) in RPBE. These are too few for a pass.", "A lower arrangement may exist. A fragment that is no step's reactant has seldom had such a start.", "Of 161 random states and tops on covered faces, a search twice as long from another seed found one lower by over 0.1 eV for 29 (18%), by 1.12 eV at most, and only a higher one for 25. It found one for 1 of the 2 that had none.", "In 14 random cases with no spin in the narrower cells, VASP's r²SCAN+rVV10 gave the saddles' heights over their two ends within 0.008 eV of this program's on average (1.0% of their mean size), and 0.04 eV at worst."], "search": "The learned potential PET-MAD relaxed 56 starts, and then 64 changes to the lowest. The starts brought the free molecule down onto the layer or into a hole in it, or took its poses from the clean face, so a lower form may lie behind a barrier. Some were set aside, as it broke up (7 starts). Another learned potential relaxed the lowest again. DFT relaxed 4 of the proposed structures.", "reaction": "SiH2I2(g) → SiH2I2*", "its_energy_eV": {"covered": {"rev-vdW-DF2": -1.5, "r²SCAN+rVV10": -1.82, "optB88-vdW": -1.43, "signs": "differ, but only by RPBE's"}, "clean": {"rev-vdW-DF2": -2.5, "r²SCAN+rVV10": -2.73, "optB88-vdW": -2.39, "RPBE": -1.22}}, "rise_from_the_clean_face_eV": {"rev-vdW-DF2": 1.0, "r²SCAN+rVV10": 0.91, "optB88-vdW": 0.96, "signs": "agree"}, "entrance": "PET-MAD pressed the molecule through the layer onto the slab and lifted it off in several ways, and DFT relaxed only the highest point of the lowest one or two, with the height of its centre held and springs that keep its bonds from stretching far, which can raise it. A point whose layer then moved by over 0.8 Å is passed over, so the easiest way in may be lower. It lay 5.8 Å from the slab, and at -0.19 eV against the free molecule in rev-vdW-DF2. So no clear barrier over the gas was seen, but the potential may hide one further in.", "in_rev-vdW-DF2": {"bonded": "Si to 1 Co; H to 1 Co; I to 1 Co", "bonded_on_the_clean_face": "I to 1 Co; Si to 1 Co and 1 Si; H to 1 Co; I to 1 Co and 1 Si", "bonds_to_the_slab_Å": {"Si2–Co(s)": [2.18], "H4–Co(s)": [1.53], "I5–Co(s)": [2.62]}, "own_bonds_Å": {"I1–Si2": 2.53, "Si2–H3": 1.5, "Si2–H4": 1.86, "Si2–I5": 2.65}, "bader_charge_e": -0.17, "bader_charges_e": {"I1": -0.48, "Si2": 1.54, "H3": -0.64, "H4": -0.26, "I5": -0.32}, "work_function_eV": {"the_layer_alone": 4.07, "with_it": 4.62}, "wavenumbers_cm-1": "30 48 65 75 101 104 236 274 364 454 655 702 755 1808 2097", "to_the_nearest_spectators_Å": ["H4–H(l) 2.28", "I5–H(l) 2.73", "I5–H(l) 2.77"], "structure_Å": "I1 0.00 0.00 3.73; Si2 0.73 -1.63 1.94; H3 1.71 -2.42 2.76; H4 1.84 -0.36 1.14; I5 -1.28 -3.34 2.20; Co(s) 1.16 -0.95 -0.09; Co(s) -1.90 -4.00 -0.25; H(l) 2.96 1.42 2.02; H(l) -3.99 -3.44 2.46; H(l) -1.31 -6.09 2.53"}, "doubts": ["Some of these results are doubtful; see the notes after them."], "notes_on_the_results": {"doubts": ["On PET-MAD 7 of 56 starts of SiH2I2* broke up, so it may split where it reaches the slab, as most of those starts put it in a ready hole in the layer. Its state is only the lowest that stayed whole.", "In rev-vdW-DF2 1 of 4 starts of SiH2I2* on the clean face didn't stay as they were. The lowest of those became SiHI2* + H*, 0.06 eV below the given state, which may be short-lived.", "On PET-MAD 35 of 112 starts of SiH2I2* on the clean face broke up, so it may split as it lands. Its state is only the lowest that stayed whole."]}, "run_times": ["a search for a fragment's layers with the learned potential PET-MAD (176 atoms): 5,891 s on 16 vCPUs (AMD EPYC).", "anneals by molecular dynamics, and relaxations with a learned potential, and not DFT (128 atoms): 136 s on one shared H100.", "relaxations with a learned potential, and not DFT, 2 runs (128 to 133 atoms): 2 s each on one shared H100.", "rev-vdW-DF2 relaxation of a slab in our DFT code, 9 runs (128 to 133 atoms): 110 to 301 s each on 16 vCPUs (AMD EPYC, Intel Xeon).", "rev-vdW-DF2 single point on a slab in our DFT code, with a search for lower electronic states, 8 runs (128 to 133 atoms): 39 to 1,595 s each on 16 vCPUs (AMD EPYC, Intel Xeon).", "a search for a fragment's poses with the learned potential PET-MAD (101 atoms): 1,307 s on 16 vCPUs (AMD EPYC).", "a search for a fragment's poses among spectators with the learned potential PET-MAD (133 atoms): 1,209 s on 16 vCPUs (Intel Xeon).", "r²SCAN+rVV10 single point on a slab in our DFT code, with a search for lower electronic states, 4 runs (128 to 133 atoms): 271 to 643 s each on 16 vCPUs (AMD EPYC, Intel Xeon).", "optB88-vdW single point on a slab in our DFT code, with a search for lower electronic states, 4 runs (128 to 133 atoms): 64 to 163 s each on 16 vCPUs (AMD EPYC, Intel Xeon).", "RPBE single point on a slab in our DFT code, with a search for lower electronic states, 4 runs (128 to 133 atoms): 55 to 83 s each on 16 vCPUs (AMD EPYC, Intel Xeon).", "rev-vdW-DF2 force constants of an adsorbate by finite differences in our DFT code (133 atoms): 409 s on 16 vCPUs (AMD EPYC).", "rev-vdW-DF2 relaxation with a molecule's height held in our DFT code, with the learned potential PET-MAD choosing the steps, 2 runs (133 atoms): 289 to 421 s each on 16 vCPUs (Intel Xeon)."]}